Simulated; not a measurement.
{"formula": "BiCoSe", "space_group": "Pmn2_1", "property": "electric field gradients and quadrupole couplings", "method": {"name": "r²SCAN", "program": "dft", "known_error": "In our tests on 74 crystals, none a known magnet or with a U, 83 quadrupole couplings lay typically 10% from the measured ones, but small ones can be far off, and in four salts with nearly degenerate d orbitals Fe's Mössbauer splittings were mostly 1.6 to 3 times too large."}, "notes": ["The gradients are for atoms at rest. Vzz is the tensor's principal value of largest size. A coupling is the size of eQVzz/h, for the isotope's tabulated quadrupole moment Q (Stone, IAEA, INDC(NDS)-0833, 2021, and for Bi arXiv:2503.19488). The gradients are calculated with harder PAW data than usual, which can change the gradients at elements other than Bi by about a tenth.", "Spin–orbit coupling is left out, which can move the gradients at and beside Bi. In our tests it moved some heavy elements' by next to nothing, and Bi's in Bi₂Se₃ by over half.", "The gradients are those of the magnetic state, whose order, uneven filling of the orbitals or slight distortion can give a site a gradient or an asymmetry that the structure's symmetry forbids. Where it makes a site's atoms differ, the largest is given. An NQR line leaves out the hyperfine field of that order, which would split it.", "The remaining notes are on the crystal's structure and ground state.", "r²SCAN puts the magnetic metals Cr, Fe and Co too low in energy beside many of their compounds, so this crystal's energy above the hull may be too high."], "caution": "Some of these results are doubtful; see the notes after them.", "structure": {"cell": {"a": 3.773, "b": 5.176, "c": 6.139}, "sites": [["Bi", "2a", 0, 0.0278, 0], ["Co", "2a", 0, 0.283, 0.3616], ["Se", "2a", 0, 0.4604, 0.7225]], "relaxed_in": "r²SCAN", "starting_structure": "a calculated one from the Alexandria database"}, "values": {"sites": {"Bi": {"Vzz_1e21_V_per_m2": 81.1, "asymmetry": 0.47, "Vzz_axis": "towards a neighbouring Se", "isotope": "209Bi", "quadrupole_coupling_size_MHz": 828, "highest_NQR_line_MHz": 135}, "Co": {"Vzz_1e21_V_per_m2": -1.01, "asymmetry": 0.65, "isotope": "59Co", "quadrupole_coupling_size_MHz": 10.3, "highest_NQR_line_MHz": 2.1}, "Se": {"Vzz_1e21_V_per_m2": 9.35, "asymmetry": 0.89}}}, "ground_state": {"method": "r²SCAN", "program": "dft", "energy_above_hull_meV_per_atom": 98, "magnetic_order": "antiferromagnetic"}, "notes_on_the_results": {"notes": ["By Löwdin's projections, Bi's p orbital along the axis of Vzz holds 0.81 electrons, and the two across it 1.13 each on average. These counts move charge from anions to cations, so they compare only between sites with like neighbours, and to about 0.03 electron. In our tests such counts followed large changes of a gradient, but not always those of about 10%.", "At Co and Se, a coarser mesh of k-points may change the gradient by up to a quarter, or by 0.04 × 10²¹ V/m² where it is small.", "Where the asymmetry is near 1, Vzz's sign and axis say little.", "The remaining notes are on the crystal's structure and ground state.", "DFT often gives a metal weak moments that the real one lacks, so this one's may not be real."]}, "run_times": {"this_property": ["r²SCAN single point with electric field gradients, 2 runs (12 atoms, spin-polarised, 800 eV cutoff): 5.8 min (360 k-points) and 17 min (900 k-points) on 16 vCPUs (AMD EPYC).", "r²SCAN single point (12 atoms, 8×8×8 k-mesh, spin-polarised): 2.1 min on 16 vCPUs (AMD EPYC).", "Together these used 6.7 vCPU-hours."]}}